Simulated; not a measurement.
{"formula": "MoSi2", "space_group": "P6_222", "property": "core-level shift in X-ray photoemission", "of": {"line": "Mo 3d", "reference": "molybdenum, in space group 229"}, "method": {"name": "r²SCAN without spin–orbit coupling, with a core electron taken out of one atom in a supercell of 72 atoms, and the valence electrons relaxed (ΔSCF). Our own script subtracts the reference crystal's result", "program": "VASP 6.6.1, with our DFT code and pydefect 0.10.1 for a charged supercell's images", "known_error": "In our tests on 31 lines of mostly covalent crystals with a gap and no oxygen or halogen, it missed the measured shifts by 0.3 eV on average, usually too high, and by about 0.9 in diamond, AlN and ZnS, while in ionic oxides most shifts were about 1 eV too high."}, "notes": ["The hole leaves the supercell charged. The screening part includes a correction of +0.07 eV for its periodic images, with the electrons' permittivity of 23.7 to 26.5 that our DFT code gives in r²SCAN.", "Counted from the valence band's top, as the known error's measurements of such crystals are too, a shift tells as much of that top as of the atom's charge. Counted from the Fermi level, as most spectra are, the line would lie higher by up to that top's real distance from the conduction band. The top is r²SCAN's, whose error differs between kinds of state, so a small shift between two crystals with unlike tops may be the functional's.", "A positive shift is a higher binding energy than the reference's. The initial-state part is from the level's depth in the ground state, and the screening part is positive where the hole is screened less well than in the reference. Satellites, vibrations and surfaces are left out.", "The level's depth is from the crystal's own cell, and the screening part from two runs of the supercell with the same settings, with the hole and without. There the hole's atom is a species of its own, and the others may have softer PAW files.", "The reference was calculated at its measured structure.", "The remaining notes are on the crystal's structure and ground state.", "A real form can lie above another if it is made at high pressure or temperature. DFT can also misrank two forms, as r²SCAN puts rutile above anatase, and hcp Co above bcc.", "In an intermetallic compound, boride, carbide or silicide of a transition metal, the gap in r²SCAN can be too wide as well as too narrow."], "values": {"binding_energy_from_the_valence_band_top_eV": 227.94, "binding_energy_shift_eV": 0.04, "initial_state_part_eV": -0.11, "screening_part_eV": 0.14, "counted_from": "the valence band's top", "reference_counted_from": "the Fermi level"}, "structure": {"cell": {"a": 4.584, "c": 6.576}, "sites": [["Mo", "3c", 0.5, 0, 0], ["Si", "6i", 0.1639, 0.3278, 0]], "relaxed_in": "r²SCAN", "starting_structure": "a calculated one from the Materials Project"}, "ground_state": {"method": "r²SCAN", "program": "our DFT code", "energy_above_hull_meV_per_atom": 30, "magnetic_order": "none"}, "notes_on_the_results": {"notes": ["The remaining notes are on the crystal's structure and ground state.", "The crystal lies 30 meV per atom above another structure of this formula, a measured one (COD 1010282) in space group I4/mmm."]}, "run_times": {"this_property": ["Our DFT code, r²SCAN DFPT permittivity and Born charges with their ground state (9 atoms, 384 k-points, 1,152-point k-mesh for the density and further k-points of its own for the field's response): 35 s on 16 vCPUs (AMD EPYC).", "pydefect, image-charge correction: 2 s on 4 vCPUs (AMD EPYC).", "Its runs, timed or not, include those on its reference."]}}